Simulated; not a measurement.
{"formula": "CaAu2O4", "space_group": "I4_1/a", "property": "lattice thermal conductivity", "of": {"temperature_K": 300}, "method": {"name": "the phonons' Boltzmann equation with three-phonon, four-phonon and isotope scattering, and wave-like tunnelling between branches, on forces from r²SCAN", "program": "The DFT code, phono3py 4.13 and FourPhonon 1.3, with our own scripts for the force constants", "known_error": "In our test of r²SCAN near 300 K on 44 crystals that are bonded in three dimensions, it lay typically 13% above single crystals' measured values and 50% above polycrystals', and one in ten was off by a factor of 2."}, "notes": ["The crystal is taken as perfectly ordered, and any mixing of its elements on one kind of site, as in a solid solution, would usually lower the conductivity, and greatly if their masses differ widely.", "The conductivity is a mean over directions, for the perfect lattice as it is at 0 K, whether or not that survives to this temperature.", "The force constants were fitted to the forces in 100 randomly displaced supercells, with Born charges found by perturbation theory with r²SCAN.", "The strongest bonds set the cubic forces' share, which says little of a loosely held atom.", "The carriers' medians are weighted by the heat that each mode carries, and that of the free path needn't be the product of the other two. These medians follow whichever modes still carry the heat, so more scattering can raise them.", "Branches are counted from the lowest at each wavevector.", "The phonons' mesh has 490 wavevectors, and a listed mode's share of the heat is that of all its equivalent wavevectors together. The modes nearest Γ also stand for the longer waves that the mesh misses, so their shares, and those of the lowest frequencies, depend on the mesh.", "Tunnelling between branches is in the conductivity, and is left out of the shares of the heat and of the medians.", "The grains' walls are taken to scatter every phonon. The values by axis within one grain have the bulk crystal's tunnelling.", "Wavevectors q are in the reciprocal axes of the conventional cell.", "The values leave out spin–orbit coupling.", "The remaining notes are on the crystal's structure and ground state.", "The measured crystal that matches it was made under high pressure, and may be only metastable at normal pressure.", "In our tests on compounds of Rh, Ir, Pd, Pt or Au with oxygen or a halogen, the gap in r²SCAN was typically 30 to 50% narrower than HSE06's, which may itself be too wide.", "With spin–orbit coupling a gap in r²SCAN is usually too narrow, so it needn't be nearer the real one than the gap without."], "values": {"conductivity_W_per_m_K": 11, "conductivity_by_axis_W_per_m_K": {"a": 11, "b": 11, "c": 12}, "isotopically_pure_conductivity_W_per_m_K": 11, "conductivity_in_100_nm_grains_W_per_m_K": 6.2, "conductivity_by_axis_within_one_100_nm_grain_W_per_m_K": {"a": 5.9, "b": 5.9, "c": 6.8}, "frequency_below_which_heat_is_carried_in_100_nm_grains_cm-1": {"50%": 71, "90%": 180}, "percent_of_heat_by_the_lowest_three_branches_in_100_nm_grains": 66, "lattice_thermal_diffusivity_mm2_per_s": 4.5, "isochoric_heat_capacity_MJ_per_m3_K": 2.49, "heat_carriers": {"median_free_path_nm": 71, "median_speed_km_per_s": 2.5, "median_lifetime_ps": 28, "percent_of_heat_capacity_that_carries_half_the_heat": 1.2}, "frequency_below_which_heat_is_carried_cm-1": {"50%": 49, "90%": 126}, "percent_of_heat_by_frequency_cm-1": {"0 to 20": 13, "20 to 40": 23, "40 to 60": 23, "60 to 80": 16, "80 to 100": 7, "100 to 120": 6, "120 to 140": 3, "140 to 160": 2, "160 to 180": 1, "180 to 200": 1, "over 200": 4}, "percent_of_heat_by_branch": {"1": 34, "2": 26, "3": 19, "4": 2, "5": 3, "6": 3, "7 to 42": 13}, "modes_that_carry_the_most_heat": [{"branch": 2, "at": "q = (1/7, 0, 0)", "equivalent_wavevectors": 4, "frequency_cm-1": 20, "speed_km_per_s": 2.5, "lifetime_ps": 270, "percent_of_heat": 5.7}, {"branch": 3, "at": "q = (1/7, 0, 1/5)", "equivalent_wavevectors": 8, "frequency_cm-1": 47, "speed_km_per_s": 4.4, "lifetime_ps": 33, "percent_of_heat": 3.5}, {"branch": 3, "at": "q = (1/7, 0, 0)", "equivalent_wavevectors": 4, "frequency_cm-1": 34, "speed_km_per_s": 4.2, "lifetime_ps": 51, "percent_of_heat": 3.1}, {"branch": 1, "at": "q = (1/7, 0, 1/5)", "equivalent_wavevectors": 8, "frequency_cm-1": 23, "speed_km_per_s": 2.5, "lifetime_ps": 88, "percent_of_heat": 2.9}, {"branch": 1, "at": "q = (1/7, 0, 0)", "equivalent_wavevectors": 4, "frequency_cm-1": 17, "speed_km_per_s": 2.8, "lifetime_ps": 110, "percent_of_heat": 2.7}, {"branch": 1, "at": "q = (1/7, 1/7, 1/5)", "equivalent_wavevectors": 8, "frequency_cm-1": 30, "speed_km_per_s": 2.5, "lifetime_ps": 87, "percent_of_heat": 2.6}, {"branch": 1, "at": "q = (0, 0, 1/5)", "equivalent_wavevectors": 2, "frequency_cm-1": 17, "speed_km_per_s": 2.5, "lifetime_ps": 310, "percent_of_heat": 2.4}, {"branch": 2, "at": "q = (0, 0, 1/5)", "equivalent_wavevectors": 2, "frequency_cm-1": 17, "speed_km_per_s": 2.5, "lifetime_ps": 310, "percent_of_heat": 2.4}], "heat_capacity_weighted_anharmonic_linewidth_percent_of_frequency": 1.1, "cubic_forces_at_classical_thermal_displacements_percent_of_harmonic": 14, "four_phonon_percent_of_heat_carrying_phonons_scattering": 4, "tunnelling_percent_of_conductivity": 2}, "structure": {"origin_choice": 2, "cell": {"a": 6.012, "c": 10.07}, "sites": [["Ca", "4a", 0, 0.25, 0.125], ["Au", "8d", 0, 0, 0.5], ["O", "16f", 0.1564, 0.0445, 0.3256]], "relaxed_in": "r²SCAN", "starting_structure": "a measured one from the Crystallography Open Database"}, "ground_state": {"method": "r²SCAN", "program": "dft", "energy_above_hull_meV_per_atom": 0, "magnetic_order": "none"}, "notes_on_the_results": {"notes": ["The conductivity would be 4% higher without four-phonon scattering, and unchanged in the relaxation-time approximation.", "Our own correction for the longest sound waves, which phono3py's mesh samples poorly, gives 14% of the conductivity.", "Tunnelling isn't calculated again for the mean values without four-phonon scattering, with one isotope of each element and in grains, but is held at 0.19 W/(m K).", "By the fitted force constants, the lowest optical mode at Γ is 106 cm⁻¹, moving the atoms mostly perpendicular to c, with 90% of its kinetic energy on Au and 10% on O; and the lowest mode of the waves that double the cell, at q = (1/2, 0, 1/2), is 70 cm⁻¹, with 89% of its kinetic energy on Au and 10% on O.", "A separate calculation of its harmonic spectrum, by frozen waves, found no imaginary mode at its own wavevectors."]}, "run_times": {"this_property": ["Drawing of randomly displaced supercells: 2 s on 4 vCPUs (Intel Xeon).", "r²SCAN single point, 82 runs: from 14 s (56 atoms, 2 k-points) to 43 s (70 atoms, 4 k-points) on 4 vCPUs (AMD EPYC), summing to 39 min.", "r²SCAN single point, 22 runs: from 11 s (56 atoms, 2×2×2 k-mesh) to 27 s (70 atoms, 9 k-points) on 16 vCPUs (AMD EPYC), summing to 5.6 min.", "r²SCAN DFPT permittivity and Born charges with their ground state (14 atoms, 75 k-points, further k-points of its own for the field's response): 10 s on 16 vCPUs (AMD EPYC).", "phono3py and FourPhonon, phonon Boltzmann transport with three-phonon scattering and randomly sampled four-phonon processes, after a fit of force constants to given forces (14 atoms, 490 three-phonon q-points): 5.1 min on 16 vCPUs (Intel Xeon).", "Together these used 5.5 vCPU-hours."]}}